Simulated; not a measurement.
{"formula": "Ba5SnI4", "space_group": "I4/m", "property": "electric field gradients and quadrupole couplings", "method": {"name": "r²SCAN+rVV10", "program": "dft", "known_error": "In our tests on 74 crystals, 83 quadrupole couplings of various elements lay typically 10% from the measured ones, and within 25% four times in five, though small ones can be far off."}, "notes": ["The gradients are for atoms at rest. Vzz is the tensor's principal value of largest size. A coupling is the size of eQVzz/h, for the isotope's tabulated quadrupole moment Q (Stone, IAEA, INDC(NDS)-0833, 2021). A site's number counts its element's sites in the structure's order.", "Spin–orbit coupling is left out, which can move the gradients at and beside Sn and I. In our tests it moved some heavy elements' by next to nothing, and Bi's in Bi₂Se₃ by over half."], "caution": "Some of these results are doubtful; see the notes after them.", "values": {"sites": {"Ba1": {"Vzz_1e21_V_per_m2": -17.3, "asymmetry": 0.0, "isotope": "137Ba", "quadrupole_coupling_size_MHz": 98.9, "highest_NQR_line_MHz": 49.4}, "Ba2": {"Vzz_1e21_V_per_m2": -7.57, "asymmetry": 0.09, "isotope": "137Ba", "quadrupole_coupling_size_MHz": 43.2, "highest_NQR_line_MHz": 21.6}, "Sn": {"Vzz_1e21_V_per_m2": 5.08, "asymmetry": 0.0}, "I": {"Vzz_1e21_V_per_m2": 1.98, "asymmetry": 0.96, "Vzz_axis": "at right angles to c", "isotope": "127I", "quadrupole_coupling_size_MHz": 33.0, "highest_NQR_line_MHz": 8.77}}}, "structure": {"cell": {"a": 11.117, "c": 6.997}, "sites": [["Ba", "2a", 0, 0, 0], ["Ba", "8h", 0.2153, 0.3998, 0], ["Sn", "2b", 0, 0, 0.5], ["I", "8h", 0.0946, 0.6933, 0]], "relaxed_in": "r²SCAN+rVV10", "starting_structure": "a calculated one from the Alexandria database"}, "ground_state": {"method": "r²SCAN+rVV10", "program": "dft", "energy_above_hull_meV_per_atom": 0, "magnetic_order": "none"}, "notes_on_the_results": {"notes": ["By Löwdin's projections, I's p orbital along the axis of Vzz holds 1.75 electrons, and the two across it 1.74 each on average. These counts move charge from anions to cations, so they compare only between sites with like neighbours, and to about 0.03 electron. In our tests an imbalance of under 0.2 electron followed the gradient poorly.", "At Ba1, Ba2 and Sn, a coarser mesh of k-points may change the gradient by up to a quarter, or by 0.04 × 10²¹ V/m² where it is small.", "Where the asymmetry is near 1, Vzz's sign and axis say little."]}, "run_times": {"this_property": ["r²SCAN+rVV10 single point with electric field gradients, 2 runs (10 atoms): 26 s (500 k-points) and 41 s (1,215 k-points) on 16 vCPUs (Intel Xeon).", "r²SCAN+rVV10 single point (10 atoms, 256 k-points): 19 s on 16 vCPUs (Intel Xeon).", "Together these used 23 vCPU-minutes."]}}